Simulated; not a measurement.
{"formula": "Zn3In2Se6", "space_group": "R3", "property": "point defect", "of": {"defect": "Se on In's site", "site": ["In", "3a", 0, 0, 0.1632]}, "method": {"name": "r²SCAN+rVV10 supercell at one k-point, searched from several starting structures in PBEsol, corrected for its size, and set against HSE06's band edges", "program": "VASP 6.6.1, with our DFT code for the band edges and the permittivity, and pydefect 0.10.1 for the correction"}, "notes": ["Charges from +3 to −3 were calculated, in a supercell of 55 atoms whose images lie 10.4 Å apart. There, at one mean-value k-point, away from Γ, VASP relaxed 28 defect structures with PBEsol, and then, with r²SCAN+rVV10, the best at each charge that the defect held. A relaxation stops, often at its first step in the second functional, once it is predicted to gain under 4 meV more in the first or 8 meV in the second, and that gain is counted. One that runs out of steps may have up to 50 meV left. The size correction (after Kumagai and Oba) uses a static permittivity of 9.7 to 11.1 by axis. Of two sites it is on the one that is lowest at a charge of +3, by 0.07 eV in PBEsol. Its other charges were started only there, and on another site its levels may differ.", "The remaining notes are on the crystal's structure and ground state.", "The gap in r²SCAN+rVV10 is typically 20 to 30% too narrow, by our tests."], "caution": "Some of these results are doubtful; see the notes after them.", "values": {"host_band_gap_eV": 1.88, "stable_charges": [1, 0, -1], "transition_levels": [{"charges": "+1/0", "above_valence_band_eV": 0.73, "below_conduction_band_eV": 1.16}, {"charges": "0/-1", "above_valence_band_eV": 1.05, "below_conduction_band_eV": 0.84}], "formation_energy_with_fermi_level_at_valence_band_top_eV": {"+1": 1.0, "0": 1.73, "-1": 2.78, "-2": 4.94, "-3": 6.98}, "formation_energy_with_fermi_level_in_mid_gap_eV": 1.73, "growth_for_these_energies": {"favours_the_defect": "most", "chemical_potentials_from_elements_at_0_K_eV": {"Se": 0.0, "In": -1.75}, "in_equilibrium_with": ["the phases into which the crystal would decompose, in its place", "elemental Se", "solid ZnSe from the Materials Project", "solid ZnIn₂Se₄ from the Materials Project"]}, "opposite_growth": {"chemical_potentials_from_elements_at_0_K_eV": {"Se": -0.89, "In": -0.42}, "in_equilibrium_with": ["the phases into which the crystal would decompose, in its place", "solid ZnSe from the Materials Project", "solid ZnIn₂Se₄ from the Materials Project", "solid InSe from the Materials Project"], "adds_to_formation_energy_eV": 2.21}, "unpaired_electrons": {"+1": 0, "0": 1, "-1": 0}, "capture_of_a_carrier": {"charge_before": -1, "captures": "hole", "zero_phonon_line_eV": 1.05, "relaxation_energy_eV": 0.34, "mean_phonon_energy_meV": 17, "huang_rhys_factor": null, "classical_barrier_to_nonradiative_capture_eV": 0.37, "emission_peak_if_radiative_eV": 0.71, "emission_width_at_300_K_eV": 0.32}}, "structure": {"cell": {"a": 6.956, "c": 19.848}, "sites": [["Zn", "9b", 0.0016, 0.3139, 0], ["In", "3a", 0, 0, 0.1632], ["In", "3a", 0, 0, 0.4964], ["Se", "3a", 0, 0, 0.2957], ["Se", "3a", 0, 0, 0.6279], ["Se", "3a", 0, 0, 0.9503], ["Se", "9b", 0.0363, 0.3699, 0.456]], "relaxed_in": "r²SCAN+rVV10", "starting_structure": "a calculated one, made by putting other elements into a structure from the Materials Project or the Crystallography Open Database and relaxing it with the learned potential PET-OMat"}, "ground_state": {"method": "r²SCAN+rVV10", "program": "our DFT code", "energy_above_hull_meV_per_atom": 19, "magnetic_order": "none"}, "notes_on_the_results": {"notes": ["Aligned by the mean electrostatic potential, HSE06's valence-band top lies 0.30 eV below r²SCAN+rVV10's, and its conduction-band bottom 0.20 eV above r²SCAN+rVV10's, whose gap is 1.38 eV with the supercell's settings. Unless it is said below, a deep level stays put while those edges move, so its depth changes by that edge's shift.", "At a charge of +1, it has 4 Se at 2.49 to 2.84 Å, where In had 4 Se at 2.58 to 2.63 Å. At a charge of 0, with one unpaired electron and 65% of the atoms' spin on two Se, it has 3 Se at 2.52 to 2.56 Å, where In had 4 Se at 2.58 to 2.63 Å (of which 1 Se is now 3.14 Å away), and lies 0.4 Å off the site. At a charge of −1, it has 3 Se at 2.47 to 2.70 Å, where In had 4 Se at 2.58 to 2.63 Å (of which 1 Se is now 3.50 Å away), and lies 0.9 Å off the site.", "At a charge of −3 it or the atoms near it can rearrange, but the best such structure that was found misses being stable by 0.43 eV where it comes nearest: it has 2 Se at 2.52 to 2.75 Å, 1 Zn at 2.55 Å and 1 In at 2.80 Å, where In had 4 Se at 2.58 to 2.63 Å (of which 2 Se are now 3.49 to 3.60 Å away), and lies 1.4 Å off the site.", "These energies put the crystal 19 meV per atom above its competing phases of other formulas, which is within the functional's error, so it is taken as level with them, which narrows the chemical potentials' range or fixes them.", "At a charge of −1 the defect can capture a hole from the valence-band top, which frees 1.05 eV. The atoms then move, by 11.0 amu^½ Å in mass-weighted distance, and give 0.34 eV to phonons, so the emission peaks at 0.71 eV. Of that relaxation, 0.08 eV is the correction for the cell's size, mostly for the ions' polarisation beyond it. The motion and its forces are only those within the cell. By the forces that set off that motion, the phonons' mean energy is 17 meV, and so the Huang–Rhys factor is 20. That makes the band 0.18 eV wide at half its height in the cold, and 0.32 eV at 300 K. The two states' parabolas cross 0.37 eV up, which is the classical barrier to capture without light. Any error in HSE06's gap passes into these energies. Stiff modes rule the phonons' mean energy, and far softer ones the atoms' motion, so that Huang–Rhys factor can't be trusted. In our tests in GaN, this method's emission peaks were 0.15 to 0.9 eV too low.", "The size correction reaches 1.7 eV, so the energy at a charge of −3 is less sure. Only the nearest neighbours are listed, so longer bonds may be left out."], "on_the_method": {"known_error": "This sort of defect wasn't checked systematically, but donors' levels deeper than 0.1 eV were 0.4 eV from measured ones on average, and anion vacancies' 0.6 eV; formation energies were 0.5 eV off for Schottky and Frenkel pairs, nearly all in halides, and a like calculation of neutral oxygen vacancies was 0.8 eV off."}}, "run_times": {"this_property": ["Our DFT code, r²SCAN single point, 2 runs (11 atoms): 11 s (50 k-points) and 24 s (162 k-points) on 4 vCPUs (AMD EPYC).", "Our DFT code, r²SCAN single point with band energies, 4 runs (11 atoms): from 11 s (50 k-points, bands at 3 k-points) to 28 s (81 k-points, bands at 4 k-points) on 4 vCPUs, summing to 77 s.", "Our DFT code, HSE06 single point (11 atoms, 4×4×4 k-mesh): 53 s on 16 vCPUs (AMD EPYC).", "Our DFT code, r²SCAN DFPT Γ-point phonons, permittivity and Born charges with their ground state (11 atoms, 98 k-points, further k-points of its own for the field's response): 72 s on 16 vCPUs (AMD EPYC).", "pydefect, finite-size charge corrections, 30 runs: 2 to 5 s each on 4 vCPUs, summing to 79 s.", "Its runs, timed or not, include those on the perfect crystal, and any on an element, but not those behind its hull of competing phases."]}}